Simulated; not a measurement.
{"formula": "V2Te2O9", "space_group": "P2_1/c", "property": "point defect", "of": {"defect": "Si on V's site", "site": ["V", "4e", 0.2915, 0.537, 0.2645]}, "method": {"name": "r²SCAN supercell at one k-point, searched from several starting structures in PBEsol, relaxed in VASP, given its energies by single points in our DFT code, corrected for its size, and set against HSE06's band edges", "program": "VASP 6.6.1 for the supercells' structures, with our DFT code for their energies, our DFT code for the band edges and the permittivity, and pydefect 0.10.1 for the correction", "known_error": "Twenty-four acceptors' levels were 0.26 eV from measured ones on average, and mostly too deep, and localised holes were up to 0.8 eV too deep; formation energies were 0.5 eV off for Schottky and Frenkel pairs, nearly all in halides, and a like calculation of neutral oxygen vacancies was 0.8 eV off. All those tests but the oxygen vacancies' had VASP's energies for the supercells, and not our DFT code's. The cells weren't relaxed again in our DFT code, which would usually change the energies only slightly. A capture's relaxation and emission peak are more sensitive to that."}, "notes": ["O₂ is taken as no richer than at 1000 K and 1 bar, and all else is at 0 K.", "Its structure at a charge of +1 isn't described here, and may differ by bonds that are broken or made. Only the nearest neighbours are listed, so longer bonds may be left out. In such a compound of V, HSE06's gap may be too wide as well as too narrow, and the levels' depths err with it. The edges' error also passes into the formation energies of charged states, and of those with a shallow or localised carrier.", "The remaining notes are on the crystal's structure and ground state.", "In our tests on thirteen oxides of pentavalent V, the gap in r²SCAN was from 13% narrower than the measured one to 30% wider, and more often wider."], "caution": "Some of these results are doubtful; see the notes after them.", "structure": {"cell": {"a": 7.23, "b": 9.583, "c": 10.112, "beta": 93.96}, "sites": [["V", "4e", -0.0012, 0.249, 0.0397], ["V", "4e", 0.2915, 0.537, 0.2645], ["Te", "4e", 0.1377, 0.0205, 0.2881], ["Te", "4e", 0.4565, 0.2207, 0.5623], ["O", "4e", 0.0727, 0.6378, 0.57], ["O", "4e", 0.0611, 0.6394, 0.3058], ["O", "4e", 0.0951, 0.0601, 0.6739], ["O", "4e", 0.1695, 0.1512, 0.4292], ["O", "4e", 0.1906, 0.6417, 0.9498], ["O", "4e", 0.2435, 0.1963, 0.125], ["O", "4e", 0.3472, 0.0422, 0.8983], ["O", "4e", 0.4081, 0.7024, 0.2802], ["O", "4e", 0.4452, 0.0418, 0.6433]], "relaxed_in": "r²SCAN", "starting_structure": "a measured one from the Crystallography Open Database"}, "values": {"host_band_gap_eV": 3.23, "stable_charges": null, "transition_levels": [{"charges": "+2/+1", "above_valence_band_eV": null, "below_conduction_band_eV": null}, {"charges": "+1/0", "above_valence_band_eV": null, "below_conduction_band_eV": null}, {"charges": "0/-1", "above_valence_band_eV": 1.28, "below_conduction_band_eV": 1.96, "kind": "hole localised at the defect"}], "formation_energy_with_fermi_level_at_valence_band_top_eV": {"+2": 1.88, "+1": null, "0": 2.54, "-1": 3.81}, "formation_energy_with_fermi_level_in_mid_gap_eV": 2.2, "growth_for_these_energies": {"favours_the_defect": "most", "chemical_potentials_from_elements_at_0_K_eV": {"Si": -6.86, "V": -5.94}, "in_equilibrium_with": ["O₂ gas at 1000 K and 1 bar", "solid TeO₂ from our own calculations", "solid SiO₂ from the Materials Project"]}, "unpaired_electrons": {"+2": 1, "+1": 0, "0": 1, "-1": 0}, "capture_of_a_carrier": {"charge_before": 0, "captures": "electron", "zero_phonon_line_eV": 1.96, "relaxation_energy_eV": 1.09, "mean_phonon_energy_meV": 52, "huang_rhys_factor": null, "classical_barrier_to_nonradiative_capture_eV": 0.17, "emission_peak_if_radiative_eV": 0.87, "emission_width_at_300_K_eV": 0.64}}, "ground_state": {"method": "r²SCAN", "program": "our DFT code", "energy_above_hull_meV_per_atom": 0, "magnetic_order": "none"}, "notes_on_the_results": {"notes": ["Charges from +3 to −1 were calculated, in a supercell of 104 atoms whose images lie 12.0 Å apart. There, at one mean-value k-point, away from Γ, VASP relaxed 16 defect structures with PBEsol, and then, with r²SCAN, the best at each charge that the defect held. A relaxation stops, often at its first step in the second functional, once it is predicted to gain under 4 meV more in the first or 8 meV in the second, and that gain is counted. One that runs out of steps may have up to 50 meV left. The size correction (after Kumagai and Oba) uses a static permittivity of 14 to 22 by axis. Of two sites it is on the one that is lowest at a charge of −1, by 0.47 eV in PBEsol. Its other charges were started only there, and on another site its levels may differ.", "Aligned by the mean electrostatic potential, HSE06's valence-band top lies 0.51 eV below r²SCAN's, and its conduction-band bottom 0.56 eV above r²SCAN's, whose gap is 2.16 eV with the supercell's settings. These values leave out spin–orbit coupling, which hardly changes the ground state's gap. Unless it is said below, a deep level stays put while those edges move, so its depth changes by that edge's shift.", "The formation energies and levels are from single points in our DFT code with r²SCAN, at the same k-point, on the structures that VASP relaxed: the perfect cell's and the defect's at charges of +2, +1 and −1, and also as the trapped hole distorts it. The elements' energies are our DFT code's too, as the chemical potentials are. The structures, the spins, the orbitals that decide which states count and the relaxation that follows a capture are VASP's. So are r²SCAN's own gap and band edges above, and the energy by which the perfect crystal traps a carrier, which therefore compares only roughly with the energies here. Any other structure's energy is VASP's, plus the two codes' difference at the nearest of those charges.", "The charges' crossing (+2/−1) lies 0.65 eV above the valence-band top. At the level (0/−1) the hole is localised on a single O (one with 1 Si and 1 Te neighbours). Its energy is taken from the orbital that it empties, in the distorted cell with that orbital filled, since r²SCAN would spread it out, and moves with the valence-band top from r²SCAN to HSE06.", "At a charge of −1, it has 5 O at 1.62 to 1.95 Å, where V had 5 O at 1.58 to 2.00 Å, and lies 0.3 Å off the site. At a charge of +2, with one unpaired electron and 89% of the atoms' spin on two O, it has 5 O at 1.64 to 1.84 Å, where V had 4 O at 1.58 to 1.88 Å, and lies 0.5 Å off the site, and one O atom has moved 1.3 Å off its site, and two O have formed a bond of 1.38 Å. At a charge of 0 the defect has the localised hole. 81% of its orbital is on one O, with 7% on another O nearby. The first O's bond to Si, of 1.62 Å, lengthens by 0.02 Å, and its bond to Te, of 2.12 Å, lengthens by 0.57 Å. The O moves 0.29 Å relative to those neighbours. Another bond of 2.14 Å, between one O and one Te, shortens by 0.23 Å.", "At a charge of 0 the defect can capture an electron from the conduction-band bottom, which frees 1.96 eV. The atoms then move, by 5.8 amu^½ Å in mass-weighted distance, and give 1.09 eV to phonons, so the emission peaks at 0.87 eV. Of that relaxation, 0.28 eV is the correction for the cell's size, mostly for the ions' polarisation beyond it. The motion and its forces are only those within the cell. By the forces that set off that motion, the phonons' mean energy is 52 meV, and so the Huang–Rhys factor is 21. That makes the band 0.56 eV wide at half its height in the cold, and 0.64 eV at 300 K. The two states' parabolas cross 0.17 eV up, which is the classical barrier to capture without light. Any error in HSE06's gap passes into these energies. Stiff modes rule the phonons' mean energy, and far softer ones the atoms' motion, so that Huang–Rhys factor can't be trusted. The electron is taken from its band's edge, though by this method it first traps itself in this crystal, by 0.60 eV, which would lower the zero-phonon line by as much. In our tests in GaN, this method's emission peaks were 0.15 to 0.9 eV too low.", "The closed shell at a charge of +1 came out unstable beside a stable open one, from whose structure it wasn't started. So a lower form or spin of it may have been missed, and its energy and levels aren't settled. By this method a hole also traps itself in the perfect crystal, by 0.37 eV, so no more than the rest of its depth binds it to the defect.", "These numbers aren't settled, and are only for information. The charges that came out stable are +2, 0 and −1. With the Fermi level at the valence-band top, the formation energy came out at 2.58 eV at a charge of +1. Counted from the valence-band top, the runs put the level (+2/0) at 0.33 eV."]}, "run_times": {"this_property": ["Our DFT code, r²SCAN single point (52 atoms, 16 k-points): 13 s on 16 vCPUs (AMD EPYC).", "Our DFT code, HSE06 single point with band energies (52 atoms, 16 k-points, bands at 3 k-points): 6.9 min on 32 vCPUs (AMD EPYC).", "Our DFT code, r²SCAN single point with band energies (52 atoms, 36 k-points, bands at 4 k-points): 22 s on 16 vCPUs (AMD EPYC).", "Our DFT code, r²SCAN DFPT Γ-point phonons, permittivity and Born charges with their ground state (52 atoms, 24 k-points, further k-points of its own for the field's response): 5.8 min on 16 vCPUs (AMD EPYC).", "pydefect, finite-size charge corrections, 25 runs: 2 to 4 s each on 4 vCPUs, summing to 59 s.", "Our DFT code, r²SCAN single point, 5 runs (104 atoms, 1 k-point): from 59 s to 3.9 min (spin-polarised, charged cell) on 4 vCPUs (Intel Xeon), summing to 8.4 min.", "Our DFT code, r²SCAN single point with band energies (52 atoms, 36 k-points, bands at 12 k-points): 73 s on 4 vCPUs (Intel Xeon).", "Its runs, timed or not, include those on the perfect crystal, and any on an element, but not those behind its hull of competing phases."]}}